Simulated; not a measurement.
{"formula": "NiPtGeO6", "space_group": "P-31c", "property": "magnetocrystalline anisotropy and orbital moments", "method": {"name": "r²SCAN with spin–orbit coupling, by second variation with a local stand-in for r²SCAN's exchange–correlation kernel in the spins' response", "program": "dft", "known_error": "On 20 ferromagnetic metals in our tests, given their measured structures and orders, it had the measured easy direction for 15 and the anisotropy constant within a factor of two for 10, but another order can reverse its sign."}, "notes": ["The finest k-mesh has 2,560 points, with 108 empty bands and a smearing of 0.1 eV.", "The remaining notes are on the crystal's structure and ground state.", "The magnetic orders were compared without spin–orbit coupling, which is strong on Pt, and can change which is lowest.", "r²SCAN+U can choose the wrong magnetic order, or give one to a crystal that really has none."], "caution": "The crystal's structure or ground state is in some doubt; see the notes after the results.", "values": {"anisotropy_constant_MJ_per_m3": null}, "structure": {"cell": {"a": 5.021, "c": 8.45}, "sites": [["Ni", "2b", 0, 0, 0], ["Pt", "2c", "1/3", "2/3", 0.25], ["Ge", "2d", "2/3", "1/3", 0.25], ["O", "12i", 0.0121, 0.353, 0.6309]], "relaxed_in": "r²SCAN+U (U = 2.4 eV on Ni)", "starting_structure": "a calculated one from the Alexandria database"}, "ground_state": {"method": "r²SCAN+U", "program": "dft", "energy_above_hull_meV_per_atom": 113, "magnetic_order": "ferromagnetic"}, "notes_on_the_results": {"notes": ["None of the figures below is given as a value, since it is an oxide or a halide that comes out as a metal, which is often false and then spoils the anisotropy.", "Spin–orbit coupling is added to the collinear state by second variation. In r²SCAN the spin moments within atomic spheres are Ni 1.82, Pt 0.32, O 0.28 μB. This calculation leaves out the U, so its moments and gap differ from the ground state's. The net spin moment gives μ₀M = 0.51 T. The magnetic atoms are taken to be those of Ni.", "The easy axis comes out as c. Spins at right angles to it, along [1 −1 0], cost 0.122 meV per magnetic atom more, so K = 0.21 MJ/m³, to within about 0.56 from the k-points and their smearing.", "Orbital moments within atomic spheres, in second variation, with the spins along c and then along [1 −1 0], and positive where parallel to the atom's spin: Ni 0.087 and 0.093; Pt 0.021 and 0.087; O 0.007 and 0.009 μB.", "The remaining notes are on the crystal's structure and ground state.", "The Ni ions lie on a symmetry axis and, by a rough count from the net moment, may have their d level partly filled. Uniform strains that split it led to no clearly lower state, but no run started from a Jahn–Teller distortion that alternates from ion to ion. So r²SCAN+U could have missed a gap that needs such a distortion, or an order of the orbitals or charges.", "The crystal comes out as a metal with its U, which suits insulators: a U favours moments, and an order of charges or orbitals that would open a gap can be missed."]}, "run_times": {"this_property": ["r²SCAN single point with force-theorem magnetic anisotropy, 2 runs (18 atoms, 320 k-points, spin-polarised): 44 s and 2.8 min (2,560-point k-mesh for the non-self-consistent bands) on 16 vCPUs (AMD EPYC).", "pymatgen, Ewald sums of magnetic dipoles: 1 s on 4 vCPUs (Intel Xeon).", "Together these used 57 vCPU-minutes."]}}